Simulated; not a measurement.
{"formula": "MnRhAs2", "space_group": "Pmn2_1", "property": "electric field gradients and quadrupole couplings", "method": {"name": "r²SCAN", "program": "dft", "known_error": "In our tests on 74 crystals, none a known magnet or with a U, 83 quadrupole couplings lay typically 10% from the measured ones, but small ones can be far off, and in four salts with nearly degenerate d orbitals Fe's Mössbauer splittings were mostly 1.6 to 3 times too large."}, "notes": ["The gradients are for atoms at rest. Vzz is the tensor's principal value of largest size. A coupling is the size of eQVzz/h, for the isotope's tabulated quadrupole moment Q (Stone, IAEA, INDC(NDS)-0833, 2021). A site's number counts its element's sites in the structure's order.", "The gradients are those of the magnetic state, whose order, uneven filling of the orbitals or slight distortion can give a site a gradient or an asymmetry that the structure's symmetry forbids. Where it makes a site's atoms differ, the largest is given. An NQR line leaves out the hyperfine field of that order, which would split it.", "The remaining notes are on the crystal's structure and ground state.", "r²SCAN can give a metal moments that are too large, or that the real one lacks, and can choose the wrong order."], "caution": "Some of these results are doubtful; see the notes after them.", "values": {"sites": {"Mn": {"Vzz_1e21_V_per_m2": -2.97, "asymmetry": 0.57, "isotope": "55Mn", "quadrupole_coupling_size_MHz": 23.7, "highest_NQR_line_MHz": 6.73}, "Rh": {"Vzz_1e21_V_per_m2": -1.98, "asymmetry": 0.0}, "As1": {"Vzz_1e21_V_per_m2": 2.3, "asymmetry": 0.9, "Vzz_axis": "at 59° to its shortest bond (to Rh)", "isotope": "75As", "quadrupole_coupling_size_MHz": 17.3, "highest_NQR_line_MHz": 9.75}, "As2": {"Vzz_1e21_V_per_m2": 12.3, "asymmetry": 0.93, "Vzz_axis": "at 88° to its shortest bond (to Mn)", "isotope": "75As", "quadrupole_coupling_size_MHz": 92.4, "highest_NQR_line_MHz": 52.5}}}, "structure": {"cell": {"a": 3.707, "b": 5.605, "c": 6.25}, "sites": [["Mn", "2a", 0, 0.2395, 0], ["Rh", "2a", 0, 0.7483, 0.084], ["As", "2a", 0, 0.0555, 0.3751], ["As", "2a", 0, 0.5359, 0.7092]], "relaxed_in": "r²SCAN", "starting_structure": "a calculated one from the Open Quantum Materials Database"}, "ground_state": {"method": "r²SCAN", "program": "dft", "energy_above_hull_meV_per_atom": 56, "magnetic_order": "ferromagnetic"}, "notes_on_the_results": {"notes": ["By Löwdin's projections, As1's p orbital along the axis of Vzz holds 1.21 electrons, and the two across it 1.22 each on average; As2's p orbital along the axis of Vzz holds 1.10 electrons, and the two across it 1.30 each on average. These counts move charge from anions to cations, so they compare only between sites with like neighbours, and to about 0.03 electron. In our tests an imbalance of under 0.2 electron followed the gradient poorly.", "At Mn and Rh, a coarser mesh of k-points may change the gradient by up to a quarter, or by 0.04 × 10²¹ V/m² where it is small.", "Where the asymmetry is near 1, Vzz's sign and axis say little."]}, "run_times": {"this_property": ["r²SCAN single point with electric field gradients, 2 runs (8 atoms, spin-polarised): 3.1 min (1,344 k-points) and 5.7 min (3,060 k-points) on 16 vCPUs (Intel Xeon).", "r²SCAN single point (8 atoms, 720 k-points, spin-polarised): 79 s on 16 vCPUs (Intel Xeon).", "Together these used 2.7 vCPU-hours."]}}